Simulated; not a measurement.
{"formula": "MgScGaO4", "space_group": "Imma", "property": "point defect", "of": {"defect": "Al on Mg's site"}, "method": {"name": "r²SCAN supercell at one k-point, searched from several starting structures in PBEsol, corrected for its size, and set against HSE06's band edges", "program": "VASP 6.6.1, with our DFT code for the band edges and the permittivity, and pydefect 0.10.1 for the correction"}, "notes": ["Charges from +1 to −1 were calculated, in a supercell of 84 atoms whose images lie 10.3 Å apart. There, at one mean-value k-point, away from Γ, VASP relaxed nine defect structures with PBEsol, and then, with r²SCAN, the best at each charge that the defect held. A relaxation stops, often at its first step in the second functional, once it is predicted to gain under 4 meV more in the first or 8 meV in the second, and that gain is counted. One that runs out of steps may have up to 50 meV left. The size correction (after Kumagai and Oba) uses a static permittivity of 11.2 to 12.2 by axis.", "The remaining notes are on the crystal's structure and ground state.", "The gap in r²SCAN is typically 20 to 30% too narrow, by our tests."], "caution": "Some of these results are doubtful; see the notes after them.", "values": {"host_band_gap_eV": 4.78, "stable_charges": [1, 0], "transition_levels": [{"charges": "+1/0", "above_valence_band_eV": 4.73, "below_conduction_band_eV": 0.04, "kind": "shallow donor"}], "formation_energy_with_fermi_level_at_valence_band_top_eV": {"+1": -2.92, "0": 1.81}, "formation_energy_with_fermi_level_in_mid_gap_eV": -0.53, "growth_for_these_energies": {"favours_the_defect": "most", "chemical_potentials_from_elements_at_0_K_eV": {"Al": -3.13, "Mg": -2.35}, "in_equilibrium_with": ["the phases into which the crystal would decompose, in its place", "elemental Ga", "solid MgO from the Materials Project", "solid MgGa₂O₄ from OQMD", "solid MgGaAlO₄ from OQMD"]}}, "structure": {"cell": {"a": 5.943, "b": 6.068, "c": 8.454}, "sites": [["Mg", "4c", 0.25, 0.25, 0.25], ["Sc", "4a", 0, 0, 0], ["Ga", "4e", 0, 0.25, 0.6293], ["O", "8h", 0, 0.007, 0.2468], ["O", "8i", 0.2435, 0.25, 0.0031]], "relaxed_in": "r²SCAN", "starting_structure": "a calculated one from the Alexandria database"}, "ground_state": {"method": "r²SCAN", "program": "our DFT code", "energy_above_hull_meV_per_atom": 36, "magnetic_order": "none"}, "notes_on_the_results": {"notes": ["Aligned by the mean electrostatic potential, HSE06's valence-band top lies 0.77 eV below r²SCAN's, and its conduction-band bottom 0.38 eV above r²SCAN's, whose gap is 3.63 eV with the supercell's settings. Unless it is said below, a deep level stays put while those edges move, so its depth changes by that edge's shift.", "The level (+1/0) is shallow: no deeper state of its electron was found by a search that began in PBEsol, and a hydrogen-like model with a calculated band mass of 0.44 free-electron masses binds it by roughly 0.045 eV.", "At a charge of +1, it has 6 O at 1.95 Å, where Mg had 6 O at 2.09 Å.", "These energies put the crystal 36 meV per atom above its competing phases of other formulas, so it is taken as level with them, which narrows the chemical potentials' range or fixes them.", "At a charge of −1 the extra electrons spread widely from each of the search's usual starting structures that settled in PBEsol, whose conduction band lies too low. So three distorted starting structures were relaxed again at a k-point where that band lies 0.49 eV higher. None gave a settled structure with those electrons localised in the gap. A DX centre isn't ruled out.", "O₂ is taken as no richer than at 1000 K and 1 bar, and all else is at 0 K. With the Fermi level less than 2.92 eV above the valence-band top its energy is below zero, so it would form until it had pushed the Fermi level back.", "Only the nearest neighbours are listed, so longer bonds may be left out. HSE06 often makes so wide a gap too narrow, by a few tenths of an eV or, in the widest, by over 2 eV, so levels may lie further from one edge or both than is given, and one just inside the true gap may be missed. The edges' error also passes into the formation energies of charged states, and of those with a shallow or localised carrier."], "on_the_method": {"known_error": "Twenty donors' levels were 0.15 eV from measured ones on average, but the seven deeper than 0.1 eV were 0.4 off and the worst 1.4; formation energies were 0.5 eV off for Schottky and Frenkel pairs, nearly all in halides, and a like calculation of neutral oxygen vacancies was 0.8 eV off."}}, "run_times": {"this_property": ["Our DFT code, r²SCAN single point (14 atoms, 4×4×4 k-mesh): 8 s on 4 vCPUs (Intel Xeon).", "Our DFT code, HSE06 single point with band energies (14 atoms, 45 k-points, bands at 2 k-points): 18 s on 16 vCPUs (AMD EPYC).", "Our DFT code, r²SCAN single point with band energies (14 atoms, 5×5×5 k-mesh, bands at 4 k-points): 10 s on 4 vCPUs (Intel Xeon).", "Our DFT code, r²SCAN DFPT Γ-point phonons, permittivity and Born charges with their ground state (14 atoms, 4×4×4 k-mesh, further k-points of its own for the field's response): 21 s on 16 vCPUs (AMD EPYC).", "pydefect, finite-size charge corrections, 11 runs: 1 to 2 s each on 4 vCPUs (AMD EPYC), summing to 19 s.", "Its runs, timed or not, include those on the perfect crystal, and any on an element, but not those behind its hull of competing phases."]}}